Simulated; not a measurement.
{"formula": "La2RhPt3Zn4", "space_group": "P-4m2", "property": "relaxed structure and formation energy", "method": {"name": "r²SCAN", "program": "our DFT code", "known_error": "On alloys and other crystals with few anions or none in our tests, it missed measured formation enthalpies by 0.05 eV per atom and volumes by 1.5% on average. Its competing phases and elements may have used any of our builds. Put on one zero, their energies agreed within 0.13 meV per atom in nine of ten, but about one magnetic run in fifty ended in another state."}, "notes": ["A learned potential took the relaxation's first steps, and DFT finished it. No distortion of lower symmetry was looked for, except any that an order of spins or orbitals brings, so the crystal may be unstable against one.", "The values with spin–orbit coupling rest on a further run, with no atom moved. All the others leave it out. In our tests on six compounds, our DFT code and VASP differed by 0.01 eV per atom on average in the coupling's effect on the formation energy.", "The hull is built from a list of measured and predicted phases of these elements, in the same method. Most of those were relaxed by a learned potential and then loosely by DFT, which in a few left the potential's cell as it was.", "In our tests the cohesive energies of 22 transition metals missed by 0.4 eV per atom on average, and a compound carries its elements' errors in proportion.", "The states at the Fermi level are averaged over about 0.1 eV.", "A label such as Pt1 counts that element's sites, in the structure's order.", "The formation energy is relative to double hcp La, fcc Rh, fcc Pt and hcp Zn.", "Our list of phases has no other structure of this formula, so none was compared."], "structure": {"cell": {"a": 4.291, "c": 10.372}, "sites": [["La", "2g", 0, 0.5, 0.2364], ["Rh", "1a", 0, 0, 0], ["Pt", "1b", 0.5, 0.5, 0], ["Pt", "2g", 0, 0.5, 0.6346], ["Zn", "1c", 0.5, 0.5, 0.5], ["Zn", "1d", 0, 0, 0.5], ["Zn", "2g", 0, 0.5, 0.875]], "relaxed_in": "r²SCAN", "before_relaxation": {"source": "a calculated one from the Alexandria database", "space_group": "P-4m2", "cell": {"a": 4.303, "c": 10.557}, "sites": [["La", "2g", 0, 0.5, 0.2365], ["Rh", "1a", 0, 0, 0], ["Pt", "1b", 0.5, 0.5, 0], ["Pt", "2g", 0, 0.5, 0.6368], ["Zn", "1c", 0.5, 0.5, 0.5], ["Zn", "1d", 0, 0, 0.5], ["Zn", "2g", 0, 0.5, 0.8737]]}}, "values": {"formation_energy_eV_per_atom": -0.83, "energy_above_hull_meV_per_atom": 20, "cohesive_energy_eV_per_atom": 4.45, "band_gap_eV": 0.0, "states_at_fermi_level_per_eV_per_atom": 0.48, "unenhanced_sommerfeld_coefficient_mJ_per_K2_per_mol_of_atoms": 1.14, "density_g_per_cm3": 10.67, "volume_Å3_per_atom": 19.09, "magnetic_order": "none", "formation_energy_with_spin_orbit_eV_per_atom": -0.812, "band_gap_with_spin_orbit_eV": 0.0, "states_at_fermi_level_with_spin_orbit_per_eV_per_atom": 0.46, "dimensions_of_bonding": 3, "is_polar": false, "nearest_neighbours_Å": {"Pt–Zn": 2.49, "Rh–Zn": 2.51, "La–Zn": 3.25}, "neighbours": {"La": "8 Zn (4 at 3.25 and 4 at 3.48 Å), 2 Rh at 3.26 Å and 6 Pt (2 at 3.26 and 4 at 3.32 Å)", "Rh": "4 Zn at 2.51 Å, 4 Pt at 3.03 Å and 4 La at 3.26 Å [distorted cuboctahedron]", "Pt1": "4 Zn at 2.51 Å, 4 Rh at 3.03 Å and 4 La at 3.26 Å [distorted cuboctahedron]", "Pt2": "5 Zn (1 at 2.49 and 4 at 2.56 Å) and 4 La at 3.32 Å", "Zn1 and Zn2": "4 Pt at 2.56 Å, 4 Zn at 3.03 Å and 4 La at 3.48 Å [distorted cuboctahedron]", "Zn3": "3 Pt (1 at 2.49 and 2 at 2.51 Å), 2 Rh at 2.51 Å and 4 La at 3.25 Å"}, "lowest_mixture_of_other_formulas": [{"formula": "LaPt3Zn2", "space_group": "P6/mmm", "share_of_atoms": 0.3, "formation_energy_eV_per_atom": -0.927, "structure_is_by_analogy": true}, {"formula": "LaRh2Zn3", "space_group": "P6/mmm", "share_of_atoms": 0.3, "formation_energy_eV_per_atom": -0.65, "structure_is_from": "our own calculations"}, {"formula": "La3Pt4Zn4", "space_group": "Immm", "share_of_atoms": 0.275, "formation_energy_eV_per_atom": -0.963, "structure_is_from": "the Materials Project"}, {"formula": "LaPt2Zn2", "space_group": "I4/mmm", "share_of_atoms": 0.125, "formation_energy_eV_per_atom": -0.898, "structure_is_from": "OQMD"}], "energy_above_that_mixture_meV_per_atom": 20}, "notes_on_the_results": {"notes": ["No lower state came from starting with parallel or opposed spins."]}, "run_times": {"relaxation_and_ground_state": ["The learned potential PET-MAD, first guess at the structure, which DFT may not use (10 atoms): 11 s on 4 vCPUs (AMD EPYC).", "Our DFT code, r²SCAN single point, 8 runs (10 atoms): from 11 s (196 k-points, light settings) to 30 s (192 k-points, spin-polarised, light settings) on 4 vCPUs (AMD EPYC), summing to 2.7 min.", "Our DFT code, r²SCAN single point, 4 runs (20 atoms, spin-polarised, light settings): from 14 s (98 k-points) to 20 s (96 k-points) on 16 vCPUs (AMD EPYC), summing to 66 s.", "Our DFT code, r²SCAN relaxation (10 atoms, 196 k-points, 4 steps): 26 s on 4 vCPUs (AMD EPYC).", "Our DFT code, r²SCAN single point with band energies (10 atoms, 256 k-points, bands at 126 k-points): 18 s on 16 vCPUs (AMD EPYC).", "Our DFT code, r²SCAN single point with density of states (10 atoms, 147 k-points, 1,176-point k-mesh for the density of states): 30 s on 4 vCPUs (AMD EPYC).", "Our DFT code, r²SCAN+SOC single point with density of states (10 atoms, 147 k-points, 1,176-point k-mesh for the density of states): 40 s on 16 vCPUs (AMD EPYC).", "Together these used 48 vCPU-minutes."]}}